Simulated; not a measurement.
{"formula": "HfSn2F8", "space_group": "C2/m", "property": "band gap under pressure", "method": {"name": "r²SCAN+rVV10, from cells of slightly less and more volume with the shape and atoms relaxed, at 0 K", "program": "dft", "known_error": "In our tests of r²SCAN on nine mostly stiff crystals without moments, the gap's dE/d ln V was on average 1.0 eV from the measured one and its dE/dP 7 meV per GPa, though a soft crystal's error per GPa can be many times that."}, "notes": ["Its molecules, chains or layers are only weakly bound to one another, so the modulus, and any slope per GPa, is rough.", "The slopes leave out spin–orbit coupling, which can change them.", "The remaining notes are on the crystal's structure and ground state.", "The gap of a halide in r²SCAN+rVV10 is typically 25 to 35% too narrow, by our tests."], "caution": "Some of these results are doubtful; see the notes after them.", "structure": {"cell": {"a": 9.391, "b": 7.44, "c": 5.437, "beta": 105.53}, "sites": [["Hf", "2a", 0, 0, 0], ["Sn", "4i", 0.3624, 0, 0.6987], ["F", "4i", 0.1253, 0, 0.7538], ["F", "4i", 0.3922, 0, 0.0929], ["F", "8j", 0.126, 0.1922, 0.2092]], "relaxed_in": "r²SCAN+rVV10", "starting_structure": "a calculated one from the Alexandria database"}, "values": {"gap_slope_with_pressure_meV_per_GPa": -80.7, "gap_slope_with_log_volume_eV": 1.6, "least_direct_gap_slope_with_log_volume_eV": null, "hydrostatic_bulk_modulus_GPa": 19.9}, "ground_state": {"method": "r²SCAN+rVV10", "program": "dft", "energy_above_hull_meV_per_atom": 44, "band_gap_eV": 4.35, "band_gap_with_spin_orbit_eV": 4.31, "magnetic_order": "none"}, "notes_on_the_results": {"notes": ["With 2% less and more volume (steps of 0.02 in ln V), and the shape and atoms relaxed, the pressure changes by +0.44 and −0.35 GPa, which is a bulk modulus of 19.9 GPa. Each 1% of volume changes a by 0.29%, b by 0.12% and c by 0.60%, and the angles too.", "The r²SCAN+rVV10 gap changes by −33 meV when squeezed and by +31 meV when stretched, so dE/d ln V is 1.60 eV and dE/dP is −80.7 meV per GPa.", "The least direct gap changes by −68 meV when squeezed and by +33 meV when stretched. Those make no single slope. The squeezed side alone gives a dE/d ln V of 3.42 eV and the stretched side 1.66, and neither counts as a result.", "In this method a strain lowers the structure's energy, so it is mechanically unstable, and these results are for it with its symmetry kept."]}, "run_times": {"this_property": ["r²SCAN+rVV10 relaxation in a fixed cell, 9 runs (11 atoms, 243 k-points): from 11 s (2 steps) to 23 s (5 steps) on 16 vCPUs (AMD EPYC), summing to 2.4 min.", "r²SCAN+rVV10 single point with band energies, 3 runs (11 atoms, bands at 69 k-points): from 6 s (48 k-points) to 11 s (60 k-points) on 16 vCPUs (AMD EPYC), summing to 24 s.", "Together these used 45 vCPU-minutes."]}}